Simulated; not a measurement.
{"formula": "CsFeI4", "space_group": "Ccce", "property": "orbital make-up of the electronic states", "method": {"name": "r²SCAN+U+rVV10 (U = 2.5 eV on Fe), with Löwdin's projections of the states", "program": "our DFT code", "known_error": "In our tests on eleven compounds of Cr to Ni, VASP's U, which acts on other orbitals than our DFT code's, gave the d states 1 to 9 points more of the valence edge, in one made the lowest empty state another band's, and moved the d states' centre up by up to 0.4 eV and the anion's p down by up to 0.6 in the five where those were compared, while another choice of orbitals often changes a share by 10 to 60% of itself."}, "notes": ["Our DFT code projects the states on free atoms' orbitals, made orthogonal by Löwdin's method, and our own script averages over energy, so counts and shares are approximate.", "A shell's centre is the mean energy of the middle 80% of its filled states, over all its element's atoms, and its marks are the means around their 10% and 90% points. Its count includes its share of the bonds, so a formally empty shell has one too.", "Energies are from the valence-band top, and states are counted down to −12 eV, or −17 for Cs 5p and I 5p. A shell may have gaps between its marks, so its centre is a mean and needn't be a level. Weight in a distant band can pull a mark far out, and the centre too.", "The U lowers the filled states of the shell that it acts on and raises the empty ones, so these figures depend on its size.", "The shares of the highest filled and the lowest empty state are means over any states that are degenerate with them. Those within 0.3 eV can differ, since a flatter band nearby can outweigh that state.", "The rest of the states lies in shells that aren't named, such as most elements' outer s, or in no orbital, as between the atoms. Most metals' empty p shells aren't projected on, so their neighbours' counts and shares take in part of that weight.", "The empty d shell of Cs isn't projected on, so the other atoms' shares take in part of that weight.", "These states are calculated without spin–orbit coupling, which would split Cs 5p and I 5p.", "The remaining notes are on the crystal's structure and ground state.", "In our tests on five chlorides and bromides, the gap in r²SCAN with a U was up to 1.5 eV too narrow.", "r²SCAN+U+rVV10 can choose the wrong magnetic order, or give one to a crystal that really has none."], "caution": "The crystal's structure or ground state is in some doubt; see the notes after the results.", "structure": {"origin_choice": 2, "cell": {"a": 9.644, "b": 12.998, "c": 9.367}, "sites": [["Cs", "4a", 0, 0.25, 0.25], ["Fe", "4b", 0, 0.25, 0.75], ["I", "16i", 0.1476, 0.1284, 0.5973]], "relaxed_in": "r²SCAN+U+rVV10 (U = 2.5 eV on Fe)", "starting_structure": "a calculated one from the Alexandria database"}, "values": {"filled_shells": {"Cs 5p": {"electrons_per_atom": 6.0, "centre_eV": -7.36, "lower_mark_eV": -7.4, "upper_mark_eV": -7.3}, "Fe 3d": {"electrons_per_atom": 6.1, "centre_eV": -5.44, "lower_mark_eV": -6.2, "upper_mark_eV": -1.4}, "I 5p": {"electrons_per_atom": 5.5, "centre_eV": -1.34, "lower_mark_eV": -2.8, "upper_mark_eV": -0.3}}, "shares_within_0.3_eV_of_the_valence_band_top_percent": {"I 5p": 97, "Fe 3d": 2, "the rest": 1}, "shares_within_0.3_eV_of_the_conduction_band_bottom_percent": {"Fe 3d": 66, "I 5p": 30, "the rest": 4}, "shares_of_the_highest_filled_state_percent": {"I 5p": 99, "Fe 3d": 1, "the rest": 1}, "shares_of_the_lowest_empty_state_percent": {"Fe 3d": 70, "I 5p": 26, "the rest": 3}}, "ground_state": {"method": "r²SCAN+U+rVV10", "program": "our DFT code", "energy_above_hull_meV_per_atom": 70, "magnetic_order": "antiferromagnetic"}, "notes_on_the_results": {"notes": ["The highest energy at which Cs 5p holds most of the states is −7.30 eV, and the next band begins 1.10 eV above that.", "The remaining notes are on the crystal's structure and ground state.", "The crystal's relaxation began in space group P4_2/nmc with 12 atoms in the primitive cell, and didn't keep that symmetry.", "Another structure of this formula, a measured one (COD 8103982) in space group P2_1/c, lies 45 meV per atom below the crystal."]}, "run_times": {"this_property": ["Our DFT code, r²SCAN+U+rVV10 single point with density of states (24 atoms, 3×3×3 k-mesh, 180-point k-mesh for the density of states, spin-polarised): 1.9 min on 16 vCPUs (AMD EPYC)."]}}